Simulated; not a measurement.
{"formula": "MnRhSi", "space_group": "P-62m", "property": "plasma frequency and Fermi velocity", "method": {"name": "r²SCAN", "program": "The DFT code and BoltzTraP2 26.3.1", "known_error": "In our tests on 28 metals, its plasma frequencies missed the measured ones by 13% in the median and were mostly too high, most of all in the magnets Fe and FeSn, at 1.7 and 2.6 times the measured."}, "notes": ["BoltzTraP2 interpolated the bands from 160 irreducible k-points. The sums over the Fermi surface are at 300 K, without spin–orbit coupling. The plasma frequency is Drude's, unscreened. All electrons are taken to have one mean free path λ, which isn't calculated. Correlations that make electrons heavier are left out.", "These are the figures of the magnetic order that is given, and can change much with that order.", "The remaining notes are on the crystal's structure and ground state.", "r²SCAN can give a metal moments that are too large, or that the real one lacks, and can choose the wrong order.", "r²SCAN's large moments on Mn made several metals' volumes over 5% too large in our tests."], "structure": {"cell": {"a": 6.363, "c": 3.545}, "sites": [["Mn", "3f", 0.4071, 0, 0], ["Rh", "3g", 0.7424, 0, 0.5], ["Si", "1a", 0, 0, 0], ["Si", "2d", "1/3", "2/3", 0.5]], "relaxed_in": "r²SCAN", "starting_structure": "a calculated one from the Open Quantum Materials Database"}, "values": {"plasma_frequency_eV": 3.54, "rms_fermi_velocity_1e5_m_per_s": 5.21, "resistivity_times_mean_free_path_1e-16_ohm_m2": 21.3, "lowest_plasma_frequency_eV": 2.45, "highest_plasma_frequency_eV": 5.07, "resistivity_times_mean_free_path_along_best_axis_1e-16_ohm_m2": 10.5, "resistivity_times_mean_free_path_along_worst_axis_1e-16_ohm_m2": 43.4, "spin_polarisation_of_current_percent": -12}, "ground_state": {"method": "r²SCAN", "program": "dft", "energy_above_hull_meV_per_atom": 0, "magnetic_order": "ferromagnetic"}, "notes_on_the_results": {"notes": ["The plasma frequency is 2.45 eV in the ab plane and 5.07 along c, with a root mean square of 3.54.", "The resistivity times λ is 43.4 × 10⁻¹⁶ Ω m² in the ab plane and 10.5 along c, with a harmonic mean of 21.3.", "The mean plasma frequency is 2.35 eV for the majority spin and 2.65 eV for the minority spin, which add in squares. In these sums the two spins have 0.10 and 0.15 states per eV and atom, with root-mean-square velocities of 5.45 and 5.05 × 10⁵ m/s. With one relaxation time, the current's spin polarisation is 12%, in favour of the minority spin."]}, "run_times": {"this_property": ["r²SCAN single point with band energies, 3 runs (9 atoms, 896 k-points, spin-polarised): from 14 s (bands at 70 k-points) to 37 s (bands at 320 k-points) on 16 vCPUs (AMD EPYC), summing to 76 s.", "BoltzTraP2, band interpolation and Boltzmann transport, 2 runs (9 atoms): 9 s (10 bands, 70 irreducible k-points) and 12 s (12 bands, 160 irreducible k-points) on 4 vCPUs (AMD EPYC).", "Together these used 22 vCPU-minutes."]}}